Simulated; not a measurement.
{"formula": "CaNiMoO(PO4)2", "space_group": "Pnma", "property": "refractive index and optical absorption", "method": {"name": "r²SCAN+U by independent particles, moved to HSE06's gap, without excitons, local fields, phonons or spin–orbit coupling", "program": "dft", "known_error": "We have no test on magnets, and in our tests on 54 other crystals with direct gaps over 1.2 eV, it missed the refractive index measured below the gap by 3% on average."}, "notes": ["In a magnet one shift for all transitions is crude, and those within an ion's own shell, which colour many such crystals, are missing.", "The onsets share the error of HSE06's gap. In our tests on 44 magnetic insulators of 3d metals, HSE06 missed the measured gap, mostly an edge of absorption, by 0.7 eV on average, and was usually too wide.", "The remaining notes are on the crystal's structure and ground state.", "The gap in r²SCAN+U may be too narrow, but a U on Mo or W can also open a gap in a crystal that is really a metal.", "r²SCAN+U can choose the wrong magnetic order, or give one to a crystal that really has none."], "caution": "Some of these results are doubtful; see the notes after them.", "structure": {"cell": {"a": 14.204, "b": 6.56, "c": 7.449}, "sites": [["Ca", "4c", 0.2129, 0.25, 0.1027], ["Ni", "4a", 0, 0, 0], ["Mo", "4c", 0.1187, 0.25, 0.6479], ["P", "4c", 0.3143, 0.25, 0.6222], ["P", "4c", 0.4314, 0.25, 0.1529], ["O", "4c", 0.0087, 0.25, 0.4894], ["O", "4c", 0.0636, 0.25, 0.8713], ["O", "4c", 0.2388, 0.25, 0.469], ["O", "4c", 0.2485, 0.25, 0.7906], ["O", "4c", 0.4782, 0.25, 0.3365], ["O", "8d", 0.1277, 0.5545, 0.1205], ["O", "8d", 0.1351, 0.5672, 0.6305]], "relaxed_in": "r²SCAN+U (U = 2.4 eV on Ni and 2.7 eV on Mo)", "starting_structure": "a calculated one from the Materials Project"}, "values": {"refractive_index_at_long_wavelengths": 1.84, "electronic_permittivity": 3.37, "refractive_index_at_589_nm": 1.91, "refractive_index_at_589_nm_by_polarisation": {"along a": 1.89, "along b": 1.9, "along c": 1.95}, "birefringence_at_long_wavelengths": 0.086, "birefringence_at_589_nm": 0.067, "abbe_number": null, "onset_of_direct_absorption_at_1_per_μm_eV": 2.21, "onset_above_band_gap_eV": 0.1, "onset_of_direct_absorption_at_10_per_μm_eV": 3.91, "direct_absorption_at_589_nm_per_μm": 0.091, "efficiency_of_an_ideal_solar_cell_0.5_μm_thick_by_direct_absorption_percent": 9.9}, "ground_state": {"method": "r²SCAN+U", "program": "dft", "energy_above_hull_meV_per_atom": 9, "magnetic_order": "ferrimagnetic"}, "notes_on_the_results": {"notes": ["Every transition is moved up by 0.33 eV, which makes the least direct gap 2.10 eV, as in HSE06. That is also its band gap.", "The transition across r²SCAN+U's least direct gap, at Γ, is weak: its Kane energy 2|p|²/m is 0.03 eV, as a mean over polarisations (0.00 along a, 0.08 along b and 0.00 along c). That is summed over the 2 transitions within about 0.03 eV of the lowest. The first transition at that point whose mean Kane energy is 1 eV or more lies 1.85 eV higher.", "Some polarisation reaches 1 per μm at 2.14 eV, and each has done so by 2.53 eV. But they don't all reach it at once until 3.87 eV. By axis, it is first reached at 2.53 eV along a, 2.14 eV along b and 2.43 eV along c.", "Up to 9 eV, the mean ε₂, smoothed by 0.1 eV, has peaks of 0.21 at 2.6 eV, 1.6 at 4.0 eV and 1.7 at 5.7 eV.", "Light of 589 nm lies above the direct gap, so the index there is the real part of a complex one, which we haven't tested and which can change fast with the wavelength. The mean index rises by 0.0430 from 656 to 486 nm, for an Abbe number of 21.3, which doesn't count, since the crystal absorbs at or near those wavelengths.", "Sunlight (AM1.5G) offers 12.4 mA/cm² above the band gap of 2.10 eV, of which a film 500 nm thick on a mirror, with no reflection at its front, absorbs 6.0. With only the radiative loss of a perfect absorber with that gap, a film's efficiency would be 9.9%.", "HSE06 can hold up moments and open a false gap in a compound of a 4d or 5d metal that is really a metal, as many ruthenates and molybdates are."]}, "run_times": {"this_property": ["HSE06 single point with band energies, 2 runs (56 atoms, 18 k-points, bands at 6 k-points, spin-polarised): 2.6 to 3.3 min each on 32 vCPUs (Intel Xeon).", "PBEsol+U single point, 2 runs (56 atoms, 4 k-points, spin-polarised): 26 to 34 s each on 4 vCPUs (Intel Xeon).", "PBEsol+U search for the lowest filling of the orbitals (56 atoms, 4 k-points, spin-polarised, light settings): 99 s on 16 vCPUs (Intel Xeon).", "r²SCAN+U single point with independent-particle optics (56 atoms, 64 k-points, 426 bands, k·p interpolation between the k-points, spin-polarised): 10 min on 16 vCPUs (Intel Xeon).", "r²SCAN+U single point with independent-particle optics (56 atoms, 64 k-points, 1 k-point for the optics, 137 empty bands, spin-polarised): 6.8 min on 16 vCPUs (Intel Xeon).", "Together these used 8.1 vCPU-hours."]}}